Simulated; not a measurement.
{"formula": "Si3N4", "space_group": "Fd-3m", "property": "relaxed structure and ground state", "method": {"name": "PBE0", "program": "dft", "in_general": "The crystal is relaxed with density functional theory in a plane-wave PAW code, using PBE0, a hybrid functional with a quarter of exact exchange, with spin. DFT starts from a learned potential's guess (PET-MAD or PET-OMat) where that lies near the starting structure, and from the starting structure too where the guess goes far. A few collinear magnetic orders are tried wherever a moment survives, and the relaxation keeps the starting symmetry unless such an order lowers it. All this is at 0 K, for perfectly ordered crystals, without zero-point energy, spin–orbit coupling, a Hubbard U or long-range dispersion forces. Here r²SCAN relaxes each crystal first and searches its magnetic orders. PBE0 then relaxes it again on a coarser k-mesh, and its energy is corrected to the usual mesh by the change that r²SCAN shows between the two. In HSE06, where we tested it, that leaves an error of about 2 meV per atom in an insulator, and up to 20 in a metal. Where both functionals give a crystal no moments and a gap of over 0.15 eV, and r²SCAN shows that the coarser mesh displaces its structure, that is corrected in the same way."}, "values": {"volume_Å3_per_atom": 8.19, "density_g_per_cm3": 4.06, "formation_energy_eV_per_atom": -1.049, "band_gap_eV": 5.54, "least_direct_gap_eV": 5.58, "magnetic_order": "none"}, "structure": {"origin_choice": 2, "cell": {"a": 7.711}, "sites": [["Si", "8a", 0.125, 0.125, 0.125], ["Si", "16d", 0.5, 0.5, 0.5], ["N", "32e", 0.2575, 0.2575, 0.2575]], "relaxed_in": "PBE0", "starting_structure": "a calculated one from the Open Quantum Materials Database", "before_relaxation": {"space_group": "Fd-3m", "origin_choice": 2, "cell": {"a": 7.747}, "sites": [["Si", "8a", 0.125, 0.125, 0.125], ["Si", "16d", 0.5, 0.5, 0.5], ["N", "32e", 0.2574, 0.2574, 0.2574]]}}, "notes_on_the_results": {"notes": ["Relaxed Si₃N₄: space group Fd-3m, 14 atoms in the primitive cell, 8.19 Å³ per atom, 4.06 g/cm³", "Neighbours: Si1 has 4 N at 1.77 Å [SiN₄ tetrahedron]. Si2 has 6 N at 1.87 Å [SiN₆ octahedron, angles 86 to 94°]. N has 4 Si (1 at 1.77 and 3 at 1.87 Å). The shortest Si–Si distance is 2.73 Å.", "Formation energy: −1.049 eV per atom, from Si (space group Fd-3m) and N₂ molecules.", "Magnetism: no moments.", "r²SCAN had relaxed the crystal to 8.25 Å³ per atom.", "Band gap (PBE0): 5.54 eV, indirect, from a point near k = (0.29, 0.29, 0) to Γ. The least direct gap is 5.58 eV, at Γ. On this structure r²SCAN's gap is 4.06 eV, and its least direct gap is 4.09 eV. Here k is in the reciprocal axes of the conventional cell."]}, "run_times": {"this_calculation": ["r²SCAN single point, 4 runs (14 atoms): from 3 s to 6 s (both of those: 7×7×7 k-mesh) on 4 vCPUs, summing to 16 s.", "r²SCAN relaxation (14 atoms, 5×5×5 k-mesh, 5 steps): 4 s on 4 vCPUs (Intel Xeon 6975P-C).", "PBE0 relaxation (14 atoms, 3×3×3 k-mesh, 4 steps): 17 s on 16 vCPUs (AMD EPYC).", "r²SCAN single point with band energies, 2 runs (14 atoms, 5×5×5 k-mesh): 4 s (bands at 11 k-points) and 5 s (bands at 33 k-points) on 4 vCPUs (AMD EPYC).", "PBE0 single point with band energies (14 atoms, 4×4×4 k-mesh, bands at 1 k-point): 8 s on 16 vCPUs (AMD EPYC).", "Together these used 8.6 vCPU-minutes."]}}